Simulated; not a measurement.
{"formula": "MoP4O12", "space_group": "P-1", "property": "magnetic ordering temperature, exchange couplings and magnons", "method": {"name": "r²SCAN+U (U = 2.7 eV on Mo) fit to collinear orders' energies, with a classical Monte Carlo", "program": "The DFT code and UppASD 6.0.2", "known_error": "On oxides and fluorides with a U it was mostly too low, and came within a quarter of the measured ordering temperature for 7 of 9 in our first test but only 1 of 11 in a second, where it gave 0.1 to 2 times the measured one, and it was far too high for a ferromagnetic iodide."}, "notes": ["These values belong to the calculated collinear order, which may well not be the real one, and another order would have others.", "The couplings are from the energies of collinear orders, with the relaxed crystal held. 16 runs were made, in cells of up to 68 atoms. The k-meshes have 12 to 24 points.", "The Curie–Weiss temperature is much rougher than an ordering temperature, and can have the wrong sign where couplings compete.", "A coupling's neighbours are the number of such pairs that an atom of its first site has, on average.", "With the same couplings, quantum spins S would have mean-field and Curie–Weiss temperatures (S + 1)/S times as large as these classical ones.", "With a U the couplings and magnons may still be too strong. Classical spins order too low, which can hide that in the temperature.", "The remaining notes are on the crystal's structure and ground state.", "The gap in r²SCAN+U may be too narrow, but a U on Mo or W can also open a gap in a crystal that is really a metal.", "r²SCAN+U can choose the wrong magnetic order, or give one to a crystal that really has none.", "With a U, an order of the d orbitals can distort a crystal far more than it really does."], "caution": "Some of these results are doubtful; see the notes after them.", "values": {"neel_temperature_K": null, "mean_field_temperature_K": null, "curie_weiss_temperature_K": -6.0, "model_keeps_the_order": null, "magnon_bandwidth_meV": null, "mean_spins_with_what_they_induce_μB": {"Mo": 2.0}, "chief_couplings": [{"pair": "Mo–Mo", "distance_Å": 5.2, "neighbours": 1, "spins": "opposed", "J_meV": -1.15}, {"pair": "Mo–Mo", "distance_Å": 5.23, "neighbours": 1, "spins": "opposed", "J_meV": -0.5}, {"pair": "Mo–Mo", "distance_Å": 6.4, "neighbours": 1, "spins": "opposed", "J_meV": -0.03}, {"pair": "Mo–Mo", "distance_Å": 6.44, "neighbours": 1, "spins": "opposed", "J_meV": 0.02}, {"pair": "Mo–Mo", "distance_Å": 7.29, "neighbours": 2, "spins": "parallel", "J_meV": 0.05}]}, "structure": {"cell": {"a": 7.295, "b": 7.393, "c": 9.691, "alpha": 107.51, "beta": 99.79, "gamma": 111.21}, "sites": [["Mo", "2i", 0.0571, 0.3028, 0.2497], ["P", "2i", 0.2615, 0.7868, 0.5242], ["P", "2i", 0.2639, 0.2342, 0.9707], ["P", "2i", 0.2799, 0.0045, 0.3145], ["P", "2i", 0.3105, 0.534, 0.8154], ["O", "2i", 0.0956, 0.7378, 0.598], ["O", "2i", 0.1362, 0.5955, 0.8315], ["O", "2i", 0.1517, 0.0007, 0.9033], ["O", "2i", 0.1704, 0.8227, 0.1702], ["O", "2i", 0.2092, 0.3521, 0.1014], ["O", "2i", 0.242, 0.1999, 0.3397], ["O", "2i", 0.2451, 0.9586, 0.4626], ["O", "2i", 0.2487, 0.3169, 0.8401], ["O", "2i", 0.2603, 0.6089, 0.3998], ["O", "2i", 0.3676, 0.5133, 0.6769], ["O", "2i", 0.4753, 0.9169, 0.6546], ["O", "2i", 0.4961, 0.702, 0.9707]], "relaxed_in": "r²SCAN+U (U = 2.7 eV on Mo)", "starting_structure": "a calculated one from the Alexandria database"}, "ground_state": {"method": "r²SCAN+U", "program": "dft", "energy_above_hull_meV_per_atom": 17, "magnetic_order": "antiferromagnetic"}, "notes_on_the_results": {"notes": ["They are fitted to E = −Σ J e·e over pairs of unit vectors, so a positive J favours parallel spins. There are 7 couplings, out to 7.5 Å, which take in those of longer bonds. Of the couplings, 2 are too small to tell from none, and taken as none. The fit misses the energies by 0.01 meV per spin, where those energies span 1.8 meV per spin.", "All of one atom's couplings add up to: Mo +1.76 meV. In such a sum each counts as positive where it favours this order. In the model, parallel spins lie 1.7 meV per spin above this order, with the structure held.", "Cooled in UppASD, the model ends in another collinear order, 0.02 meV per spin below this order. That gain is 2.1% of the cooled state's energy. In that state the Mo–Mo pairs at 6.44 Å that are opposed in this order have a mean cosine of +1.00. The gain is under twice what the fit misses its own energies by, so it doesn't show which state is really lower.", "In a classical Monte Carlo (UppASD) the cooled state orders at 2.2 K, against 7.0 K in mean field. Since that state isn't the collinear order that was calculated, neither of its temperatures is given as a value.", "The remaining notes are on the crystal's structure and ground state.", "The crystal's relaxation began in space group C2/c with 34 atoms in the primitive cell, and didn't keep that symmetry.", "Another structure of this formula, one from the Materials Project in space group C2/c, lies 6 meV per atom below the crystal."]}, "run_times": {"this_property": ["r²SCAN+U single point, 16 runs (spin-polarised): from 17 s (34 atoms, 24 k-points) to 43 s (68 atoms, 12 k-points) on 16 vCPUs (AMD EPYC), summing to 7.6 min.", "UppASD, classical Heisenberg Monte Carlo temperature scan with the model's ground state (2 spins and 6 couplings per cell, supercells of some thousands of spins): 34 s on 16 vCPUs (AMD EPYC).", "Together these used 2.2 vCPU-hours."]}}